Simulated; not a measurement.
{"material": "amorphous Ni₅₀Y₅₀", "nominal_atomic_percent": {"Ni": 50.0, "Y": 50.0}, "how_its_cells_were_made": "The learned potential PET-MAD-S 1.6 cooled 6 melts of about 100 atoms (starting temperature 1600 to 1900 K) at 13 to 15 K/ps, with its pressure corrected to DFT's, to 45% of their starting temperature, and then to 300 K in a few ps. VASP, in r²SCAN at one k-point, without spin, then relaxed each glass's atoms and volume at 0 K. So fast a quench leaves more disorder than a real glass has, and the composition may really crystallise or unmix.", "cell": "Number 5 of 6. One cell's values scatter about the glass's.", "atoms_in_the_cell": {"Ni": 50, "Y": 50}, "structure": {"method": "A learned potential's quench, relaxed in r²SCAN by VASP.", "cubic_cell_side_angstrom": 12.642, "positions_angstrom": {"Ni": [[10.7, 12.13, 11.24], [2.42, 8.28, 2.15], [8.27, 1.68, 6.73], [1.93, 1.24, 6.97], [7.95, 5.62, 7.6], [10.47, 0.95, 7.16], [5.63, 9.57, 12.18], [1.16, 9.34, 6.49], [3.67, 5.71, 7.45], [6.52, 5.1, 12.5], [2.73, 0.28, 9.06], [0.59, 6.16, 3.82], [5.8, 8.36, 10.05], [8.04, 8.67, 6.12], [0.51, 6.99, 6.17], [1.56, 0.72, 4.64], [9.78, 10.06, 5.07], [7.33, 6.33, 5.29], [1.27, 7.61, 10.99], [2.96, 5.59, 9.82], [5.86, 8.02, 4.44], [4.4, 3.69, 3.8], [10.25, 6.18, 8.65], [7.47, 3.32, 8.41], [7.36, 2.74, 12.28], [11.82, 4.99, 5.34], [1.55, 2.87, 3.51], [11.23, 11.03, 3.39], [10.11, 6.92, 1.05], [11.19, 5.03, 12.44], [4.31, 9.98, 4.72], [0.01, 11.86, 12.39], [6.46, 10.31, 8.11], [6.14, 2.74, 10.14], [6.81, 0.74, 11.18], [4.52, 0.99, 10.57], [11.37, 4.03, 10.1], [10.38, 9.96, 10.14], [12.56, 9.44, 11.73], [4.64, 5.84, 5.11], [10.05, 2.25, 2.44], [0.16, 10.25, 1.62], [7.5, 10.4, 1.05], [1.52, 2.95, 0.89], [10.67, 6.26, 3.28], [7.01, 12.11, 2.72], [4.79, 12.08, 3.43], [11.03, 11.94, 8.86], [6.71, 1.01, 5.12], [8.91, 10.81, 2.94]], "Y": [[11.09, 7.26, 10.91], [9.0, 11.13, 7.46], [0.02, 1.69, 8.81], [7.86, 10.82, 10.82], [5.69, 5.52, 9.55], [9.31, 0.43, 4.37], [8.73, 4.6, 10.58], [3.94, 7.17, 12.0], [8.93, 4.42, 1.19], [8.8, 0.44, 0.72], [12.07, 4.15, 2.38], [10.32, 9.94, 0.63], [2.51, 8.02, 8.66], [5.1, 9.29, 2.22], [3.43, 2.99, 8.8], [2.24, 4.41, 5.65], [11.62, 8.84, 7.96], [3.21, 1.45, 2.23], [3.09, 11.19, 6.85], [0.31, 5.45, 8.31], [0.2, 7.41, 1.07], [2.37, 10.1, 0.07], [12.32, 11.68, 6.08], [2.07, 10.92, 3.5], [4.54, 10.79, 10.01], [9.1, 1.27, 9.78], [6.66, 10.84, 5.18], [5.52, 7.92, 7.03], [8.28, 8.06, 8.87], [6.56, 2.21, 2.65], [6.12, 3.98, 6.2], [2.83, 7.7, 4.83], [12.22, 2.35, 5.37], [0.74, 11.05, 9.7], [2.72, 5.2, 2.34], [11.46, 2.21, 12.13], [8.5, 8.16, 3.25], [1.15, 4.7, 11.53], [12.13, 8.67, 4.1], [6.1, 0.63, 8.14], [4.53, 3.42, 12.22], [10.0, 6.81, 6.0], [5.4, 12.22, 0.43], [7.6, 7.6, 12.43], [6.04, 5.73, 2.73], [12.43, 0.53, 2.26], [9.1, 3.98, 4.49], [4.06, 1.35, 5.27], [10.06, 3.71, 7.6], [2.05, 0.91, 11.7]]}}, "density": {"method": "The volume that VASP's r²SCAN gave after the learned potential's quench.", "known_error": "Against 31 measured amorphous metals it was 3% high on average, and its root-mean-square error in a change was 9%.", "g_per_cm3": 6.07}, "resistivity": {"method": "Calculated by the Kubo–Greenwood formula, in r²SCAN without spin, by our plane-wave PAW DFT code, at 500 eV on a shifted 3×3×3 mesh. The formula's delta function is broadened to a half-width of 0.1 eV at 1/e of its height. The conductivity is averaged over the axes. The structure is VASP's relaxed one, with no thermal motion, so the temperature enters only by the Fermi function. Spin–orbit coupling, localisation beyond the cell, and a real sample's impurities, voids and surfaces are left out.", "known_error": "It narrowly missed our bar on 93 measured amorphous metals with under 40% of Mn, Fe and Co. It was about 10% low on average, and the root-mean-square error of the logarithm was 26% (32% among films), against 53% for one constant. By a split made afterwards, the 71 that are based on transition metals give 21% against 28%, with 83% of clearly different pairs in the right order, where our bar is 85%. All ten that measure over 300 µΩ cm came out at 0.4 to 0.7 of that. Only one of the 93 held nitrogen, and none was a boride or phosphide of an early transition metal.", "at_300_k_microohm_cm": 186.0, "at_other_broadenings_microohm_cm": {"0.05 eV": 189.0, "0.2 eV": 186.0, "0.4 eV": 191.0}, "notes_on_the_results": {"cautions": ["Among the checked alloys that were calculated at 100 to 200 µΩ cm, one constant did as well as this method (22%), so a small difference from another such alloy may not be real."]}}, "density_of_states": {"method": "Our sums over the same levels, in r²SCAN without spin, by our plane-wave PAW DFT code, each broadened by exp(−x²/s²) with s = 0.15 eV, and counting both spins.", "known_error": "It wasn't checked against measurements. A measured Sommerfeld coefficient is larger than the bare one, by the electrons' coupling to vibrations and spins.", "at_the_fermi_level_per_ev_and_atom": 0.8}, "run_times": ["r²SCAN ground state and Kubo–Greenwood sums in our DFT code (100 atoms): 378 s on 16 vCPUs (AMD EPYC)."]}